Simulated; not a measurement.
{"formula": "Ni2Co3O8", "space_group": "P-1", "property": "magnetic moments under pressure", "method": {"name": "r²SCAN+U (U = 2.4 eV on Ni and 2.3 eV on Co), from cells of slightly less and more volume with the shape and atoms relaxed, at 0 K", "program": "dft", "known_error": "In our tests of r²SCAN on three strongly magnetic metals, the net moment's fall with pressure was within 12% of the measured one in two of them, but three times too small in YFe₂, and in 29 crystals whose d ln m/d ln V was 1 or more, another meta-GGA found no magnetic order in half, and typically differed by a factor of two in the rest."}, "notes": ["The remaining notes are on the crystal's structure and ground state.", "The crystal's structure is within 0.1 Å of space group C2/m.", "r²SCAN+U can choose the wrong magnetic order, or give one to a crystal that really has none.", "With a U, an order of the d orbitals can distort a crystal far more than it really does."], "caution": "The crystal's structure or ground state is in some doubt; see the notes after the results.", "structure": {"cell": {"a": 4.807, "b": 5.372, "c": 5.382, "alpha": 62.53, "beta": 83.25, "gamma": 83.83}, "sites": [["Ni", "2i", 0.056, 0.2866, 0.2836], ["Co", "1a", 0, 0, 0], ["Co", "2i", 0.4982, 0.7467, 0.2505], ["O", "2i", 0.1521, 0.3514, 0.8912], ["O", "2i", 0.1519, 0.8923, 0.3499], ["O", "2i", 0.3586, 0.8986, 0.8932], ["O", "2i", 0.3665, 0.4053, 0.3929]], "relaxed_in": "r²SCAN+U (U = 2.4 eV on Ni and 2.3 eV on Co)", "starting_structure": "a calculated one from the Alexandria database"}, "values": {"log_moment_slope_with_log_volume": 0.75, "hydrostatic_bulk_modulus_GPa": 160}, "ground_state": {"method": "r²SCAN+U", "program": "dft", "energy_above_hull_meV_per_atom": 99, "magnetic_order": "antiferromagnetic", "kind_of_order_is_decided_in_this_method": false}, "notes_on_the_results": {"notes": ["With 2% less and more volume (steps of 0.02 in ln V), and the shape and atoms relaxed, in the same magnetic order, the pressure changes by +3.32 and −3.06 GPa, which is a bulk modulus of 160 GPa. Each 1% of volume changes a by 0.28%, b by 0.46% and c by 0.48%, and the angles too.", "The integral of the spin density's size, which is 0.45 μB per atom, changes by −1.47% when squeezed and by +1.52% when stretched, so d ln m/d ln V is 0.75.", "The remaining notes are on the crystal's structure and ground state.", "The crystal's relaxation began in space group C2/m with 13 atoms in the primitive cell, and didn't keep that symmetry.", "The magnetic order is undecided, since the lowest states are too close to rank with confidence.", "The crystal comes out as a metal with its U, which suits insulators: a U favours moments, and an order of charges or orbitals that would open a gap can be missed."]}, "run_times": {"this_property": ["r²SCAN+U relaxation in a fixed cell, 9 runs (26 atoms, 168 k-points, spin-polarised): from 65 s (1 step) to 3.2 min (6 steps) on 16 vCPUs (AMD EPYC), summing to 23 min."]}}